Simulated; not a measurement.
{"formula": "MgFePd2", "space_group": "P4/mmm", "property": "plasma frequency and Fermi velocity", "method": {"name": "r²SCAN", "program": "The DFT code and BoltzTraP2 26.3.1", "known_error": "In our tests on 28 metals, its plasma frequencies missed the measured ones by 13% in the median and were mostly too high, most of all in the magnets Fe and FeSn, at 1.7 and 2.6 times the measured."}, "notes": ["BoltzTraP2 interpolated the bands from 1088 irreducible k-points. The sums over the Fermi surface are at 300 K, without spin–orbit coupling. The plasma frequency is Drude's, unscreened. All electrons are taken to have one mean free path λ, which isn't calculated. Correlations that make electrons heavier are left out.", "These are the figures of the magnetic order that is given, and can change much with that order.", "The remaining notes are on the crystal's structure and ground state.", "r²SCAN puts the magnetic metals Cr, Fe and Co too low in energy beside many of their compounds, so one that has been made can seem unstable, most of all where that element is among its competing phases.", "r²SCAN can give a metal moments that are too large, or that the real one lacks, and can choose the wrong order."], "caution": "The crystal's structure or ground state is in some doubt; see the notes after the results.", "values": {"plasma_frequency_eV": 4.25, "rms_fermi_velocity_1e5_m_per_s": 4.47, "resistivity_times_mean_free_path_1e-16_ohm_m2": 13.9, "lowest_plasma_frequency_eV": 4.06, "highest_plasma_frequency_eV": 4.6, "resistivity_times_mean_free_path_along_best_axis_1e-16_ohm_m2": 12.0, "resistivity_times_mean_free_path_along_worst_axis_1e-16_ohm_m2": 15.0}, "structure": {"cell": {"a": 2.965, "c": 6.784}, "sites": [["Mg", "1a", 0, 0, 0], ["Fe", "1b", 0, 0, 0.5], ["Pd", "2h", 0.5, 0.5, 0.2678]], "relaxed_in": "r²SCAN", "starting_structure": "a calculated one from the Alexandria database"}, "ground_state": {"method": "r²SCAN", "program": "dft", "energy_above_hull_meV_per_atom": 65, "magnetic_order": "antiferromagnetic", "kind_of_order_is_decided_in_this_method": false}, "notes_on_the_results": {"notes": ["The plasma frequency is 4.06 eV in the ab plane and 4.60 along c, with a root mean square of 4.25. On their own k-mesh, these sums have 0.52 states per eV and atom at the Fermi level.", "The resistivity times λ is 15.0 × 10⁻¹⁶ Ω m² in the ab plane and 12.0 along c, with a harmonic mean of 13.9.", "The remaining notes are on the crystal's structure and ground state.", "The magnetic order is undecided, since the lowest states are too close to rank with confidence."]}, "run_times": {"this_property": ["r²SCAN single point with band energies, 8 runs (8 atoms, 1,936 k-points, spin-polarised): from 13 s (bands at 84 k-points) to 29 s (bands at 320 k-points) on 16 vCPUs, summing to 2.9 min.", "BoltzTraP2, band interpolation and Boltzmann transport, 4 runs (8 atoms, 16 bands): from 10 s (84 irreducible k-points) to 17 s (1,088 irreducible k-points) on 4 vCPUs (AMD EPYC), summing to 48 s.", "Together these used 50 vCPU-minutes."]}}